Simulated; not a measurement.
{"formula": "Gd2CoZnAs2O2", "space_group": "P-4m2", "property": "relaxed structure and formation energy", "method": {"name": "r²SCAN", "program": "dft", "known_error": "On compounds other than oxides and halides in our tests, it missed measured formation enthalpies by 0.06 eV per atom and volumes by 1.6% on average. Its competing phases and elements may have used any of our builds. Put on one zero, their energies agreed within 0.13 meV per atom in nine of ten, but about one magnetic run in fifty ended in another state."}, "notes": ["A learned potential took the relaxation's first steps, and DFT finished it. No distortion of lower symmetry was looked for, except any that an order of spins or orbitals brings, so the crystal may be unstable against one.", "The hull is built from a list of measured and predicted phases of these elements, in the same method. Most of those were relaxed by a learned potential and then loosely by DFT, which in a few left the potential's cell as it was.", "In our tests the cohesive energies of 22 transition metals missed by 0.4 eV per atom on average, and a compound carries its elements' errors in proportion.", "A label such as O1 counts that element's sites, in the structure's order.", "Our list of phases has no other structure of this formula, so none was compared.", "Its gap is called direct or indirect in the zone of the magnetic cell, which is twice as large as the crystal's primitive cell and folds its bands.", "r²SCAN can choose the wrong magnetic order, or give one to a crystal that really has none."], "caution": "Some of these results are doubtful; see the notes after them.", "values": {"formation_energy_eV_per_atom": -1.915, "energy_above_hull_meV_per_atom": 51, "cohesive_energy_eV_per_atom": 5.12, "band_gap_eV": 0.19, "gap_is_direct": false, "least_direct_gap_eV": 0.49, "density_g_per_cm3": 7.53, "volume_Å3_per_atom": 17.1, "magnetic_order": "antiferromagnetic", "kind_of_order_is_decided_in_this_method": true, "net_moment_μB_per_formula_unit": 0.0, "dimensions_of_bonding": 3, "is_polar": false, "nearest_neighbours_Å": {"Gd–O": 2.27, "Co–As": 2.49, "Zn–As": 2.49}, "neighbours": {"Gd": "4 O at 2.27 Å and 4 As at 3.29 Å [GdO₄As₄ square antiprism; 1 more As at 4.03 Å]", "Co": "4 As at 2.49 Å and 4 Zn at 2.78 Å [CoAs₄ tetrahedron, angles 105 to 112°]", "Zn": "4 As at 2.49 Å and 4 Co at 2.78 Å [ZnAs₄ tetrahedron, angles 105 to 112°]", "As": "2 Co at 2.49 Å, 2 Zn at 2.49 Å and 4 Gd at 3.29 Å", "O1": "4 Gd at 2.27 Å", "O2": "4 Gd at 2.27 Å"}, "shortest_distances_of_other_pairs_Å": {"Gd–Gd": 3.59, "Gd–Co": 3.82, "Gd–Zn": 3.82, "Co–Co": 3.94, "Zn–Zn": 3.94}, "lowest_mixture_of_other_formulas": [{"formula": "GdCoAsO", "space_group": "P4/nmm", "share_of_atoms": 0.5, "formation_energy_eV_per_atom": -1.932, "structure_is_from": "OQMD"}, {"formula": "GdZnAsO", "space_group": "P4/nmm", "share_of_atoms": 0.5, "formation_energy_eV_per_atom": -2.002, "structure_is_from": "the Materials Project"}], "energy_above_that_mixture_meV_per_atom": 51}, "structure": {"cell": {"a": 3.937, "c": 8.828}, "sites": [["Gd", "2g", 0, 0.5, 0.3712], ["Co", "1a", 0, 0, 0], ["Zn", "1b", 0.5, 0.5, 0], ["As", "2g", 0, 0.5, 0.828], ["O", "1c", 0.5, 0.5, 0.5], ["O", "1d", 0, 0, 0.5]], "relaxed_in": "r²SCAN", "before_relaxation": {"source": "a calculated one from the Open Quantum Materials Database", "space_group": "P-4m2", "cell": {"a": 3.95, "c": 8.858}, "sites": [["Gd", "2g", 0, 0.5, 0.3735], ["Co", "1a", 0, 0, 0], ["Zn", "1b", 0.5, 0.5, 0], ["As", "2g", 0, 0.5, 0.8219], ["O", "1c", 0.5, 0.5, 0.5], ["O", "1d", 0, 0, 0.5]]}}, "notes_on_the_results": {"notes": ["Through its 4 As and 4 O, Gd shares faces with 4 Gd, edges with 4 Gd, 2 Co and 2 Zn, and corners with 4 Gd, 4 Co and 4 Zn. Through its 4 As, Co shares edges with 4 Gd and 4 Zn, and corners with 8 Gd and 4 Co (Co–As–Co 105°). Through its 4 As, Zn shares edges with 4 Gd and 4 Co, and corners with 8 Gd and 4 Zn (Zn–As–Zn 105°).", "The formation energy is relative to ferromagnetic hcp Gd, ferromagnetic fcc Co (lower in r²SCAN than its usual form), hcp Zn, black As (not its usual form) and O₂ molecules.", "Without a U, the gap in r²SCAN of a compound with moments on an open d shell can be several times too narrow."]}, "run_times": {"relaxation_and_ground_state": ["The learned potential PET-OMat, first guess at the structure, which DFT may not use (8 atoms): 8 s on 4 vCPUs (AMD EPYC).", "r²SCAN single point, 7 runs (8 atoms, spin-polarised): from 24 s (64 k-points) to 75 s (648 k-points) on 4 vCPUs (Intel Xeon), summing to 4.3 min.", "r²SCAN single point, 8 runs (16 atoms, spin-polarised): from 14 s (196 k-points, light settings) to 9.8 min (336 k-points) on 16 vCPUs, summing to 12 min.", "r²SCAN relaxation, 6 runs (spin-polarised): from 25 s (8 atoms, 294 k-points, 6 steps) to 2.4 min (16 atoms, 336 k-points, 5 steps) on 16 vCPUs (Intel Xeon), summing to 7.0 min.", "r²SCAN single point with band energies, 2 runs (16 atoms, 150 k-points, spin-polarised): 61 s (bands at 49 k-points) and 90 s (bands at 150 k-points) on 16 vCPUs (Intel Xeon).", "Together these used 6.2 vCPU-hours."]}}